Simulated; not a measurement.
{"formula": "Bi2Ge3O9", "space_group": "P6_3/m", "property": "point defect", "of": {"defect": "Pb on Bi's site"}, "method": {"name": "HSE06 supercell at one k-point, with the atoms held where r²SCAN left them after a search in PBEsol, and corrected for its size", "program": "VASP 6.6.1, with our DFT code for the band gap and the permittivities, and pydefect 0.10.1 for the correction", "known_error": "Only two deep acceptors' levels were checked, which were 0.06 and 0.13 eV deeper than measured; it binds localised holes less deeply than our study in r²SCAN, by up to 2 eV in the widest gaps."}, "notes": ["Charges from +1 to −1 were calculated, in a supercell of 84 atoms whose images lie 9.9 Å apart. There, at one mean-value k-point, away from Γ, VASP relaxed seven defect structures with PBEsol, and then, with r²SCAN, the best at each charge that the defect held. A relaxation stops, often at its first step in the second functional, once it is predicted to gain under 4 meV more in the first or 8 meV in the second, and that gain is counted. One that runs out of steps may have up to 50 meV left. The size correction (after Kumagai and Oba) uses a static permittivity of 8.5 to 11.9 by axis.", "Spin–orbit coupling is left out, and could move a level in the 6p shell of Pb by half an eV or more, though hardly one in its 6s shell.", "Only the nearest neighbours are listed, so longer bonds may be left out.", "In such a compound of Bi, HSE06's gap may be too wide as well as too narrow, and the levels' depths err with it.", "The remaining notes are on the crystal's structure and ground state.", "With spin–orbit coupling a gap in r²SCAN is usually too narrow, so it needn't be nearer the real one than the gap without."], "caution": "Some of these results are doubtful; see the notes after them.", "structure": {"cell": {"a": 7.001, "c": 9.904}, "sites": [["Bi", "4f", "1/3", "2/3", 0.0265], ["Ge", "6h", 0.2915, 0.0745, 0.25], ["O", "6h", 0.0662, 0.7999, 0.25], ["O", "12i", 0.0787, 0.6507, 0.603]], "relaxed_in": "r²SCAN", "starting_structure": "a measured one from the Crystallography Open Database"}, "values": {"host_band_gap_eV": 4.53, "stable_charges": [1, 0, -1], "transition_levels": [{"charges": "+1/0", "above_valence_band_eV": 0.74, "below_conduction_band_eV": 3.79}, {"charges": "0/-1", "above_valence_band_eV": 1.02, "below_conduction_band_eV": 3.51}]}, "ground_state": {"method": "r²SCAN", "program": "our DFT code", "energy_above_hull_meV_per_atom": 21, "magnetic_order": "none"}, "notes_on_the_results": {"notes": ["VASP then ran HSE06 on four of the defect's structures and on the perfect cell, with the atoms held. Those are the states that were stable in r²SCAN or might become so, and the hybrid hasn't tested any other charge. The valence-band top is the perfect cell's highest level, moved by r²SCAN's step from its k-point to the true top, and the gap of 4.5 eV is HSE06's by our DFT code. These values leave out spin–orbit coupling, which narrows the ground state's gap by 0.15 eV.", "As the Fermi level rises through the gap, the defect's charge goes from +1 to 0, then −1. (+1/0) lies 0.74 eV above the valence-band top and 3.79 eV below the conduction-band bottom. (0/−1) lies 1.02 eV above the valence-band top and 3.51 eV below the conduction-band bottom.", "Counting from the valence-band top, the study from r²SCAN's energies, in the same gap, has (+1/0) unsettled at 0.66 eV; (0/−1) at 1.22 eV. That study's energy at a charge of 0 isn't plain r²SCAN's, whose self-interaction tends to spread a carrier. The trapped hole's energy is taken from its orbital, as calculated in the same structure without that carrier.", "At a charge of −1, it has 6 O at 2.33 to 2.76 Å, where Bi had 6 O at 2.15 to 2.72 Å. At a charge of 0, with one unpaired electron and 33% of the atoms' spin on one Pb, it has 6 O at 2.21 to 2.68 Å, where Bi had 6 O at 2.15 to 2.72 Å. At a charge of +1, it has 6 O at 2.15 to 2.43 Å, where Bi had 3 O at 2.15 Å.", "With self-interaction taken out, the study in r²SCAN traps a hole 1.22 eV from the valence-band top, at a charge of 0. Methods can differ by half an eV or more on such a carrier, even on one structure.", "The remaining notes are on the crystal's structure and ground state.", "Without spin–orbit coupling, a wide gap in r²SCAN of an oxide of Bi is typically within about 10% of the measured edge of absorption."]}, "run_times": {"this_property": ["Our DFT code, r²SCAN single point, 2 runs (28 atoms): 14 s (48 k-points) and 19 s (108 k-points) on 4 vCPUs.", "Our DFT code, HSE06 single point (28 atoms, 18 k-points): 51 s on 16 vCPUs (AMD EPYC).", "Our DFT code, r²SCAN single point with band energies (28 atoms, 48 k-points, bands at 4 k-points): 9 s on 4 vCPUs (Intel Xeon 6975P-C).", "Our DFT code, r²SCAN DFPT Γ-point phonons, permittivity and Born charges with their ground state (28 atoms, 48 k-points, 48-point k-mesh for the density and further k-points of its own for the field's response): 2.8 min on 4 vCPUs (AMD EPYC 9R05).", "pydefect, finite-size charge corrections, 14 runs: 2 to 8 s each on 4 vCPUs, summing to 53 s.", "Its runs, timed or not, include those on the perfect crystal, and the semilocal search for the defect's structures."]}}